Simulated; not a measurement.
{"formula": "CsK2Sn2Br7", "space_group": "Imm2", "property": "refractive index and optical absorption", "method": {"name": "r²SCAN+rVV10 by independent particles, moved to HSE06's gap, without excitons, local fields, phonons or spin–orbit coupling", "program": "dft", "known_error": "In our tests on 54 crystals with direct gaps over 1.2 eV, it missed the refractive index measured below the gap by 3% on average, while Abbe numbers were about a quarter too high, and absorption near the edge was often only half the measured."}, "notes": ["The onsets share the error of HSE06's gap. In our tests on 31 oxides and halides of Zn, Cd, Ga, In, Ge, Sn or Sb, HSE06's gap was nearly always narrower than the measured one, by 0.55 eV on average.", "If this is a halide perovskite, its gap with the coupling is far too narrow: in our tests by 0.5 eV with germanium, and in static cubic cells by 1.1 to 2.1 with tin and 1.5 with lead.", "Coordinates of k are in the reciprocal axes of the conventional cell.", "The remaining notes are on the crystal's structure and ground state.", "The gap of a halide in r²SCAN+rVV10 is typically 25 to 35% too narrow, by our tests.", "With spin–orbit coupling a gap in r²SCAN+rVV10 is usually too narrow, so it needn't be nearer the real one than the gap without."], "caution": "Some of these results are doubtful; see the notes after them.", "structure": {"cell": {"a": 6.079, "b": 23.143, "c": 6.325}, "sites": [["Cs", "2a", 0, 0, 0], ["K", "4d", 0, 0.2593, 0.5526], ["Sn", "4d", 0, 0.3805, 1.0008], ["Br", "2b", 0, 0.5, 0.9056], ["Br", "4d", 0, 0.1147, 0.5027], ["Br", "4d", 0, 0.2503, 1.0558], ["Br", "4d", 0, 0.3982, 0.418]], "relaxed_in": "r²SCAN+rVV10", "starting_structure": "a calculated one from the Alexandria database"}, "values": {"refractive_index_at_long_wavelengths": 2.05, "electronic_permittivity": 4.19, "refractive_index_at_589_nm": 2.31, "refractive_index_at_589_nm_by_polarisation": {"along a": 2.66, "along b": 2.18, "along c": 2.05}, "birefringence_at_long_wavelengths": 0.239, "birefringence_at_589_nm": 0.609, "abbe_number": null, "onset_of_direct_absorption_at_1_per_μm_eV": 2.29, "onset_above_band_gap_eV": 0.0, "onset_of_direct_absorption_at_10_per_μm_eV": 2.7, "direct_absorption_at_589_nm_per_μm": 0, "efficiency_of_an_ideal_solar_cell_0.5_μm_thick_by_direct_absorption_percent": 16.7}, "ground_state": {"method": "r²SCAN+rVV10", "program": "dft", "energy_above_hull_meV_per_atom": 49, "magnetic_order": "none"}, "notes_on_the_results": {"notes": ["Every transition is moved up by 0.35 eV, which makes the least direct gap 2.29 eV, as in HSE06. That is also its band gap.", "The transition across r²SCAN+rVV10's least direct gap, at the zone-boundary point k = (0.5, 0.5, 0.5), is allowed: its Kane energy 2|p|²/m is 3.52 eV, as a mean over polarisations (10 along a, 0.10 along b and 0.00 along c).", "Some polarisation reaches 1 per μm at 2.29 eV, and at 3.11 eV all of them do, a spread of 0.82 eV. By axis, it is first reached at 2.29 eV along a, 3.11 eV along b and 2.68 eV along c.", "Up to 9 eV, the mean ε₂, smoothed by 0.1 eV, has 6 peaks, of which the lowest in energy and the most prominent are 2.0 at 2.8 eV, 3.9 at 3.7 eV, 4.0 at 4.5 eV and 3.0 at 5.6 eV.", "The mean index rises by 0.1580 from 656 to 486 nm, for an Abbe number of 8.3, which doesn't count, since the crystal absorbs at or near those wavelengths.", "Sunlight (AM1.5G) offers 9.1 mA/cm² above the band gap of 2.29 eV, of which a film 500 nm thick on a mirror, with no reflection at its front, absorbs 9.1. With only the radiative loss of a perfect absorber with that gap, a film's efficiency would be 16.7%.", "Spin–orbit coupling, which is left out, narrows the least direct gap by 0.12 eV, and may move the onsets by as much.", "The remaining notes are on the crystal's structure and ground state.", "The crystal's relaxation moved far from the starting structure."]}, "run_times": {"this_property": ["HSE06 single point with band energies (12 atoms, 25 k-points, bands at 3 k-points): 34 s on 16 vCPUs (Intel Xeon).", "r²SCAN+rVV10 single point with independent-particle optics (12 atoms, 48 k-points, 24-point k-mesh for the optics, 128 bands, k·p interpolation between the k-points): 2.4 min on 4 vCPUs (Intel Xeon).", "r²SCAN+rVV10 single point with independent-particle optics (12 atoms, 48 k-points, 1 k-point for the optics, 26 empty bands): 1.8 min on 4 vCPUs (Intel Xeon).", "Together these used 26 vCPU-minutes."]}}